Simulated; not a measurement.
{"formula": "Ca8PtZn2", "space_group": "Cm", "property": "Bader charges", "method": {"name": "r²SCAN, with Bader's analysis of the density", "program": "our DFT code", "known_error": "In our tests on over 100 crystals, our DFT code's and VASP's mean charges of an element differed by 0.01 e in the median, and by about 0.3 e at most, in perchlorates, where our DFT code's match a calculation with all the electrons."}, "notes": ["Sites are numbered by element in the order of the structure's list, and are given only where an element's atoms differ by 0.05 e or more.", "A Bader charge is not an oxidation state: in a salt it's usually smaller, and in an alloy it also counts how the atoms share the space.", "Our own script averages the atoms' charges, and gives any maximum of the density on a bond between two like atoms of a non-metal or metalloid to those atoms.", "Electrons between the atoms, as in an electride, count as an atom's unless the density has a maximum there.", "The values leave out spin–orbit coupling."], "structure": {"cell": {"a": 8.73, "b": 14.018, "c": 6.614, "beta": 116.66}, "sites": [["Ca", "2a", 0, 0, 0], ["Ca", "2a", 0.3228, 0, 0.6134], ["Ca", "4b", 0.1469, 0.3139, 0.7863], ["Ca", "4b", 0.3843, 0.3753, 0.4085], ["Ca", "4b", 0.4378, 0.1292, 0.1551], ["Pt", "2a", 0.6571, 0, 0.0256], ["Zn", "4b", 0.1875, 0.1909, 0.3414]], "relaxed_in": "r²SCAN", "starting_structure": "a calculated one from the Alexandria database"}, "values": {"mean_charges_e": {"Ca": 1.09, "Pt": -3.45, "Zn": -2.62}, "charges_of_unlike_sites_e": {"Ca1": 1.15, "Ca2": 1.18, "Ca3": 1.13, "Ca4": 0.94, "Ca5": 1.11}, "mean_basin_volumes_Å3": {"Ca": 22.0, "Pt": 64.0, "Zn": 60.9}}, "ground_state": {"method": "r²SCAN", "program": "our DFT code", "energy_above_hull_meV_per_atom": 74, "magnetic_order": "none"}, "run_times": {"this_property": ["Our DFT code, r²SCAN single point with Bader charges (11 atoms, 240 k-points): 45 s on 16 vCPUs (Intel Xeon)."]}}